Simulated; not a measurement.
{"formula": "Ca5AgO6", "space_group": "C2/m", "property": "orbital make-up of the electronic states", "method": {"name": "r²SCAN, with Löwdin's projections of the states", "program": "our DFT code", "known_error": "In our tests on 61 crystals, our DFT code and VASP agreed within 0.05 eV on a centre and 1 point on a share nine times in ten, but another choice of orbitals often changes a share by 10 to 60% of itself, and typically moves a centre by 0.1 eV, or by 0.3 for an early metal's d and 0.7 for a metal's p."}, "notes": ["Our DFT code projects the states on free atoms' orbitals, made orthogonal by Löwdin's method, and our own script averages over energy, so counts and shares are approximate.", "A shell's centre is the mean energy of the middle 80% of its filled states, over all its element's atoms, and its marks are the means around their 10% and 90% points. Its count includes its share of the bonds, so a formally empty shell has one too.", "What a shell has below the lowest energy that is counted, as in the 2s bands of N, O and F, is left out, so its count can be short.", "Energies are from the valence-band top, and states are counted down to −12 eV. A shell may have gaps between its marks, so its centre is a mean and needn't be a level. Weight in a distant band can pull a mark far out, and the centre too.", "The shares of the highest filled and the lowest empty state are means over any states that are degenerate with them. Those within 0.3 eV can differ, since a flatter band nearby can outweigh that state.", "The rest of the states lies in shells that aren't named, such as most elements' outer s, or in no orbital, as between the atoms. Most metals' empty p shells aren't projected on, so their neighbours' counts and shares take in part of that weight.", "The empty d shell of Ca is projected on for the shares, and not for the counts.", "The d shell of Ca is wide enough to take in part of the neighbours' states, so its weight in the filled states can be too high.", "The remaining notes are on the crystal's structure and ground state.", "r²SCAN can choose the wrong magnetic order, or give one to a crystal that really has none."], "caution": "The crystal's structure or ground state is in some doubt; see the notes after the results.", "structure": {"cell": {"a": 5.944, "b": 9.978, "c": 5.945, "beta": 112.01}, "sites": [["Ag", "2a", 0, 0, 0], ["Ca", "2d", 0, 0.5, 0.5], ["Ca", "4g", 0, 0.3359, 0], ["Ca", "4h", 0, 0.1619, 0.5], ["O", "4i", 0.2662, 0, 0.7306], ["O", "8j", 0.2445, 0.1669, 0.2465]], "relaxed_in": "r²SCAN", "starting_structure": "a calculated one from the Alexandria database"}, "values": {"filled_shells": {"Ag 4d": {"electrons_per_atom": 9.6, "centre_eV": -3.18, "lower_mark_eV": -4.1, "upper_mark_eV": -0.9}, "O 2p": {"electrons_per_atom": 5.3, "centre_eV": -1.81, "lower_mark_eV": -3.3, "upper_mark_eV": -0.8}}, "shares_within_0.3_eV_of_the_valence_band_top_percent": {"O 2p": 68, "Ag 4d": 25, "Ca 3d": 3, "the rest": 3}, "shares_within_0.3_eV_of_the_conduction_band_bottom_percent": {"O 2p": 58, "Ag 4d": 35, "Ca 3d": 4, "the rest": 4}, "shares_of_the_highest_filled_state_percent": {"O 2p": 71, "Ag 4d": 23, "Ca 3d": 3, "the rest": 3}, "shares_of_the_lowest_empty_state_percent": {"O 2p": 57, "Ag 4d": 35, "Ca 3d": 3, "the rest": 5}}, "ground_state": {"method": "r²SCAN", "program": "our DFT code", "energy_above_hull_meV_per_atom": 40, "magnetic_order": "antiferromagnetic"}, "notes_on_the_results": {"notes": ["The remaining notes are on the crystal's structure and ground state.", "Without a U, the gap in r²SCAN of a compound with moments on an open d shell can be several times too narrow."]}, "run_times": {"this_property": ["Our DFT code, r²SCAN single point with density of states, 2 runs (24 atoms, 108 k-points, 605-point k-mesh for the density of states, spin-polarised): 1.8 min each on 16 vCPUs (AMD EPYC).", "Of these, the runs added for the analysis of the shells (methods run: r²SCAN) used 28 vCPU-minutes.", "Of these, the runs added for the analysis of the band edges (methods run: r²SCAN) used 29 vCPU-minutes.", "A calculation may also rest on runs that weren't added for it."]}}